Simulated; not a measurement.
{"formula": "La2PdTe", "space_group": "Cmcm", "property": "Bader charges", "method": {"name": "r²SCAN+rVV10, with Bader's analysis of the density", "program": "our DFT code", "known_error": "In our tests on over 100 crystals, our DFT code's and VASP's mean charges of an element differed by 0.01 e in the median, and by about 0.3 e at most, in perchlorates, where our DFT code's match a calculation with all the electrons."}, "notes": ["Sites are numbered by element in the order of the structure's list, and are given only where an element's atoms differ by 0.05 e or more.", "A Bader charge is not an oxidation state: in a salt it's usually smaller, and in an alloy it also counts how the atoms share the space.", "Our own script averages the atoms' charges, and gives any maximum of the density on a bond between two like atoms of a non-metal or metalloid to those atoms.", "Electrons between the atoms, as in an electride, count as an atom's unless the density has a maximum there.", "The values leave out spin–orbit coupling."], "structure": {"cell": {"a": 4.209, "b": 23.673, "c": 4.765}, "sites": [["La", "4c", 0, 0.0551, 0.25], ["La", "4c", 0, 0.3289, 0.25], ["Pd", "4c", 0, 0.46, 0.25], ["Te", "4c", 0, 0.1908, 0.25]], "relaxed_in": "r²SCAN+rVV10", "starting_structure": "a calculated one from the Alexandria database"}, "values": {"mean_charges_e": {"La": 1.43, "Pd": -1.47, "Te": -1.39}, "charges_of_unlike_sites_e": {"La1": 1.39, "La2": 1.46}, "mean_basin_volumes_Å3": {"La": 24.3, "Pd": 30.0, "Te": 40.1}}, "ground_state": {"method": "r²SCAN+rVV10", "program": "our DFT code", "energy_above_hull_meV_per_atom": 85, "magnetic_order": "none"}, "run_times": {"this_property": ["Our DFT code, r²SCAN+rVV10 single point with Bader charges (8 atoms, 432 k-points): 14 s on 16 vCPUs (AMD EPYC)."]}}